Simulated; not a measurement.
{"formula": "Rh4GeSb3", "space_group": "Pm", "property": "Mössbauer parameters", "of": {"nucleus": "121Sb"}, "method": {"name": "r²SCAN", "program": "dft", "known_error": "In our tests its isomer shifts missed 16 measured ones by 0.5 mm/s on average, and its quadrupole couplings missed 83 measured ones of various elements, three of them Sb's, by 10% in the median."}, "notes": ["The parameters are for atoms at rest. Velocities are for the γ ray of 37.13 keV. The coupling is eQVzz, for the ground level's tabulated quadrupole moment Q of −543 mb (Stone, IAEA, INDC(NDS)-0833, 2021). A site's number counts its element's sites in the structure's order.", "The isomer shift is against InSb, from the density at the nucleus by a straight line that is fitted to the measured shifts of 16 sites. In our tests that line put InSb itself at +0.47 mm/s, and not at zero. How well it ranks similar crystals hasn't been tested.", "Spin–orbit coupling is left out, which can move the gradients at and beside Sb. In our tests it moved some heavy elements' by next to nothing, and Bi's in Bi₂Se₃ by over half.", "Where the asymmetry is near 1, the signs and Vzz's axis say little."], "structure": {"cell": {"a": 5.843, "b": 3.815, "c": 6.376, "beta": 90.36}, "sites": [["Rh", "1a", 0, 0, 0], ["Rh", "1a", 0.4929, 0, 0.8772], ["Rh", "1b", 0.0078, 0.5, 0.3782], ["Rh", "1b", 0.4929, 0.5, 0.475], ["Ge", "1a", 0.2943, 0, 0.2756], ["Sb", "1a", 0.7978, 0, 0.5898], ["Sb", "1b", 0.1919, 0.5, 0.7746], ["Sb", "1b", 0.6848, 0.5, 0.0985]], "relaxed_in": "r²SCAN", "starting_structure": "a calculated one from the Open Quantum Materials Database"}, "values": {"sites": {"Sb1": {"isomer_shift_mm_per_s": 0.92, "quadrupole_coupling_mm_per_s": -7.38, "Vzz_1e21_V_per_m2": 16.8, "asymmetry": 0.75, "Vzz_axis": "at 86° to its shortest bond (to Rh)"}, "Sb2": {"isomer_shift_mm_per_s": 1.25, "quadrupole_coupling_mm_per_s": -5.91, "Vzz_1e21_V_per_m2": 13.5, "asymmetry": 0.66, "Vzz_axis": "at 89° to its shortest bond (to Rh)"}, "Sb3": {"isomer_shift_mm_per_s": 1.38, "quadrupole_coupling_mm_per_s": 4.79, "Vzz_1e21_V_per_m2": -10.9, "asymmetry": 0.88, "Vzz_axis": "towards a neighbouring Rh"}}, "mean_isomer_shift_mm_per_s": 1.18}, "ground_state": {"method": "r²SCAN", "program": "dft", "energy_above_hull_meV_per_atom": 11, "magnetic_order": "none"}, "notes_on_the_results": {"notes": ["By Löwdin's projections, Sb1's valence shell holds 1.58 s and 3.21 p electrons, of which the p orbital along the axis of Vzz holds 1.00 electrons, and the two across it 1.10 each on average; Sb2's valence shell holds 1.57 s and 3.22 p electrons, of which the p orbital along the axis of Vzz holds 1.01 electrons, and the two across it 1.11 each on average; Sb3's valence shell holds 1.56 s and 3.21 p electrons, of which the p orbital along the axis of Vzz holds 1.12 electrons, and the two across it 1.04 each on average. These counts move charge from anions to cations, so they compare only between sites with like neighbours, and to about 0.03 electron. In our tests an imbalance of under 0.2 electron followed the gradient poorly. In a few test crystals an s electron was worth about −19 mm/s of shift, and a p electron +1."]}, "run_times": {"this_property": ["r²SCAN single point with electric field gradients, 2 runs (8 atoms): 34 s (1,260 k-points) and 65 s (2,700 k-points) on 16 vCPUs (AMD EPYC).", "r²SCAN single point (8 atoms, 616 k-points): 24 s on 16 vCPUs (AMD EPYC).", "Together these used 33 vCPU-minutes."]}}